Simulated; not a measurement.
{"formula": "Ra2AcUO6", "space_group": "Fm-3m", "property": "refractive index and optical absorption", "method": {"name": "r²SCAN+U by independent particles, moved to HSE06's gap, without excitons, local fields, phonons or spin–orbit coupling", "program": "dft", "known_error": "We have no test on magnets, and in our tests on 54 other crystals with direct gaps over 1.2 eV, it missed the refractive index measured below the gap by 3% on average."}, "notes": ["In a magnet one shift for all transitions is crude, and those within an ion's own shell, which colour many such crystals, are missing. With uranium, spin–orbit coupling could lower the edge by anything from almost nothing to about 1.2 eV, and no value from this spectrum is corrected for that. If p, d or f levels of uranium form a band edge, spin–orbit coupling mixes them, which can brighten a weak or forbidden transition, though not one that parity forbids. r²SCAN+U misplaces the f levels of uranium, so the transitions from or to them are unreliable.", "Spin–orbit coupling, which is left out, splits a partly filled f shell, and may change the gap and this spectrum markedly.", "The onsets share the error of HSE06's gap. We have no test on such magnets, and in our tests on four magnetic dioxides of actinides HSE06 missed the measured gap by 0.3 eV on average.", "The remaining notes are on the crystal's structure and ground state.", "Nearly all the compounds of Ra from which the hull is built are copies of like elements' compounds, so a missing competing phase is likelier than usual.", "The ground state's moments on uranium are the spins alone, without the orbital moments that spin–orbit coupling brings. The real moments on uranium, and their order, may be quite different, or they may vanish.", "In our tests on UO₂, CeO₂ and CeF₃, the gap in r²SCAN+U was about 1 to 3 eV too narrow (against the measured gaps in Chen and Kaltsoyannis, J. Phys. Chem. C 126, 11426, 2022; Lukens et al., Chemical Science, 2023; and Itoh et al., Journal of Luminescence, 2009).", "With spin–orbit coupling a gap in r²SCAN+U is usually too narrow, so it needn't be nearer the real one than the gap without.", "r²SCAN+U can choose the wrong magnetic order, or give one to a crystal that really has none."], "structure": {"cell": {"a": 9.178}, "sites": [["Ra", "8c", 0.25, 0.25, 0.25], ["Ac", "4a", 0, 0, 0], ["U", "4b", 0.5, 0.5, 0.5], ["O", "24e", 0.2655, 0, 0]], "relaxed_in": "r²SCAN+U (U = 1 eV on uranium)", "starting_structure": "a guess, made by putting other elements into another crystal's structure, with its cell estimated from like compounds, by learned potentials and a fit to DFT's volumes"}, "values": {"refractive_index_at_long_wavelengths": 2.0, "electronic_permittivity": 4.01, "refractive_index_at_589_nm": 2.05, "abbe_number": 33, "onset_of_direct_absorption_at_1_per_μm_eV": 5.0, "onset_above_band_gap_eV": 1.62, "onset_of_direct_absorption_at_10_per_μm_eV": 5.47, "direct_absorption_at_589_nm_per_μm": 0, "efficiency_of_an_ideal_solar_cell_0.5_μm_thick_by_direct_absorption_percent": 0.1}, "ground_state": {"method": "r²SCAN+U", "program": "dft", "energy_above_hull_meV_per_atom": 0, "magnetic_order": "antiferromagnetic"}, "notes_on_the_results": {"notes": ["Every transition is moved up by 0.76 eV, which makes the least direct gap 3.39 eV, as in HSE06. That is also its band gap, to within 0.02 eV.", "The transition across r²SCAN+U's least direct gap is forbidden or nearly so: its Kane energy 2|p|²/m is under 0.01 eV. The first transition at that point whose mean Kane energy is 1 eV or more lies 2.36 eV higher.", "Direct absorption that is under 1 per μm, but can still matter in a thick piece, begins at the least direct gap of 3.39 eV.", "Up to 10 eV, the mean ε₂, smoothed by 0.1 eV, has peaks of 3.9 at 5.9 eV and 8.7 at 7.9 eV."]}, "run_times": {"this_property": ["HSE06 single point with band energies, 2 runs (20 atoms, 16 k-points, bands at 2 k-points, spin-polarised): 4.0 to 6.9 min each on 32 vCPUs (Intel Xeon).", "PBEsol+U single point, 2 runs (20 atoms, 16 k-points, spin-polarised): 24 to 27 s each on 4 vCPUs (Intel Xeon).", "PBEsol+U search for the lowest filling of the orbitals (20 atoms, 16 k-points, spin-polarised, light settings): 70 s on 4 vCPUs (Intel Xeon).", "r²SCAN+U single point with independent-particle optics, 2 runs (20 atoms, 108 k-points, spin-polarised): 40 s (1 k-point for the optics, 104 empty bands) and 28 min (143 empty bands, k·p interpolation between the k-points) on 16 vCPUs (Intel Xeon).", "Together these used 14 vCPU-hours."]}}